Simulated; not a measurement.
{"formula": "MgCdS2", "space_group": "P-4m2", "property": "quasiparticle band gap", "method": {"name": "G₀W₀ from r²SCAN, without phonons or spin–orbit coupling, but for the values that name the coupling", "program": "dft", "known_error": "In our tests on 44 semiconductors without heavy atoms, none an oxide, G₀W₀ from r²SCAN missed the measured band gap by 0.15 eV on average, and was more often too wide."}, "notes": ["For the gap with spin–orbit coupling, each band edge is moved as the coupling moves it in r²SCAN.", "Excitons absorb light below this gap: by some tens of meV in a covalent semiconductor, by up to several tenths of an eV in an oxide, and by 1 to 4 eV where molecular ions or separate groups, such as NO₂⁻ or VO₄³⁻, hold them.", "The DFT code gives the quasiparticle levels, and our own scripts extrapolate them in plane waves and k-points and interpolate them onto a denser mesh of k-points."], "caution": "Some of these results are doubtful; see the notes after them.", "values": {"band_gap_eV": 3.52, "gap_type": "direct, or nearly so", "valence_top_at": "Γ", "conduction_bottom_at": "Γ", "least_direct_gap_eV": 3.52, "numerical_error_eV": 0.06, "quasiparticle_weight_at_valence_top": 0.78, "quasiparticle_weight_at_conduction_bottom": 0.82, "gap_between_the_same_states_in_r²SCAN_eV": 2.48, "gap_between_the_same_states_with_bare_exchange_eV": 8.9, "band_gap_with_spin_orbit_eV": 3.5, "least_direct_gap_with_spin_orbit_eV": 3.5}, "structure": {"cell": {"a": 4.084, "c": 11.513}, "sites": [["Mg", "2g", 0, 0.5, 0.1194], ["Cd", "2g", 0, 0.5, 0.6309], ["S", "1a", 0, 0, 0], ["S", "1d", 0, 0, 0.5], ["S", "2f", 0.5, 0.5, 0.2376]], "relaxed_in": "r²SCAN", "starting_structure": "a calculated one from the Alexandria database"}, "ground_state": {"method": "r²SCAN", "program": "dft", "energy_above_hull_meV_per_atom": 19, "band_gap_eV": 2.48, "magnetic_order": "none"}, "notes_on_the_results": {"notes": ["Other k-points, in another valley or along a flat band, lie so near an edge in energy that whether the gap is direct is too close to tell. Taken at face value, the valence band is 0.07 eV lower at Z than at Γ.", "On 36 k-points, with the screening and the empty bands cut off at 100 eV, G₀W₀'s gap is an unconverged 3.32 eV. Extrapolating the mesh, from 16 and 36 points, changes that by +0.03 eV. Extrapolating the basis, by runs with harder PAW files and cutoffs of up to 260 eV on a coarser mesh, and by a remainder that is fitted to higher cutoffs in small cells, changes it by +0.17 eV. The numerical error is about ±0.06 eV, mostly from the basis.", "Spin–orbit coupling changes r²SCAN's gap by under 0.02 eV."]}, "run_times": {"this_property": ["G₀W₀@r²SCAN quasiparticle energies with their ground state, 6 runs (8 atoms): from 16 s (4 k-points, 478 bands, 100 eV screening cutoff) to 1.9 min (4 k-points, 1,870 bands, 260 eV screening cutoff) on 4 vCPUs (Intel Xeon), summing to 5.3 min.", "r²SCAN single point with band energies (8 atoms, 50 k-points, bands at 10 k-points): 8 s on 4 vCPUs (Intel Xeon).", "r²SCAN+SOC single point with band energies (8 atoms, 50 k-points, with a search for the band edges over many further k-points): 10 s on 16 vCPUs (Intel Xeon).", "Together these used 25 vCPU-minutes."]}}